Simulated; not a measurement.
{"material": "amorphous As₃₉Sb₇Se₅₄", "family": "chalcogenide glasses", "design": {"Ge": 0, "As": 39, "Sb": 7, "Si": 0, "Ga": 0, "chalcogens": {"Se": 100}}, "nominal_atomic_percent": {"As": 39, "Sb": 7, "Se": 54.0}, "method": "One small cell of this glass, which a learned potential quenched from the melt. r²SCAN-D3 in the DFT code relaxed the atoms without spin, in a cell whose volume the potential had set, and HSE06 was run on the result. A gap lies between a cell's highest filled and lowest empty levels at Γ. The gap without tail states leaves about four orbitals per hundred atoms out of each band. The formation energy is from the elements' crystals, with no correction. The quench is many orders of magnitude faster than any real melt's, and the glass has no hydrogen or pores, so a deposited film may be denser or lighter. This composition may crystallise or unmix when it is really melted. In tests r²SCAN-D3 lowered the potential's resting cells by 20 to 75 meV/atom, so the potential's structures are approximate. No glass with Sb and without Ge was compared with measurements. In such selenides this potential has given Sb four Se at 2.72 Å, where measured Ge–Ga–Sb–Se glasses have three at 2.58 Å, so this network may be its artefact.", "check_against_measurements": "None of these values has been checked against measurements.", "atoms_in_the_cell": {"As": 32, "Sb": 6, "Se": 44}, "shows_crystalline_order": false, "formation_energy_ev_per_atom": -0.053, "r2scan_gap_ev": 0.248, "r2scan_gap_without_tail_states_ev": 1.692, "hse06_gap_ev": 0.464, "hse06_gap_without_tail_states_ev": 2.144, "relaxation": {"converged": true, "steps": 29, "energy_change_ev": -2.173, "largest_force_left_ev_per_angstrom": 0.055}, "structure_from_the_learned_potential": {"cubic_cell_side_angstrom": 13.525, "positions_angstrom": {"As": [[11.554, 7.615, 10.846], [13.265, 9.906, 2.223], [8.248, 9.13, 7.855], [7.24, 10.675, 9.518], [5.395, 11.827, 8.231], [4.001, 4.448, 7.512], [5.443, 3.507, 1.816], [13.251, 0.739, 8.416], [5.22, 10.024, 12.431], [6.05, 3.308, 12.913], [7.108, 6.732, 0.952], [12.496, 3.577, 3.274], [8.211, 1.999, 13.29], [3.613, 5.145, 1.335], [12.464, 6.751, 4.236], [3.773, 6.82, 4.712], [1.363, 11.151, 8.856], [2.218, 9.901, 2.576], [12.462, 0.304, 4.139], [0.598, 13.282, 2.305], [4.755, 0.199, 12.328], [3.395, 4.611, 11.409], [6.008, 13.083, 2.087], [4.742, 7.354, 1.591], [8.574, 5.838, 9.508], [9.402, 3.99, 6.373], [11.562, 11.217, 11.3], [6.099, 8.55, 6.652], [1.308, 5.678, 10.469], [2.553, 2.281, 10.947], [8.318, 3.285, 9.814], [11.462, 12.506, 7.934]], "Sb": [[7.791, 10.291, 3.764], [12.621, 4.904, 13.16], [12.849, 10.306, 4.876], [8.751, 11.339, 0.274], [7.735, 0.311, 5.54], [1.672, 2.338, 5.552]], "Se": [[5.887, 8.909, 10.369], [9.933, 2.519, 8.23], [7.566, 0.131, 11.962], [3.787, 8.209, 13.091], [12.791, 3.332, 5.661], [2.815, 1.409, 13.209], [8.427, 13.097, 2.262], [9.921, 9.41, 11.165], [9.158, 10.803, 6.528], [5.415, 10.788, 6.041], [1.875, 9.709, 10.695], [7.191, 4.943, 2.566], [2.872, 6.498, 6.915], [2.194, 12.054, 3.675], [4.573, 1.215, 10.178], [12.62, 10.393, 8.364], [11.058, 8.45, 5.16], [13.06, 7.554, 2.022], [7.595, 2.902, 5.203], [6.674, 0.314, 7.938], [10.747, 5.289, 3.378], [10.555, 6.354, 12.607], [9.345, 9.338, 1.867], [2.602, 5.048, 3.528], [5.419, 0.294, 4.29], [2.283, 8.744, 4.688], [9.757, 2.944, 11.69], [7.782, 5.579, 7.279], [7.131, 7.901, 4.593], [0.852, 6.737, 12.592], [1.068, 13.496, 6.582], [11.169, 12.222, 13.474], [4.921, 5.14, 9.645], [0.811, 13.081, 10.209], [5.655, 10.675, 2.205], [6.759, 5.536, 12.43], [3.43, 11.471, 11.649], [11.014, 11.974, 4.071], [1.554, 1.915, 2.632], [11.017, 1.72, 2.838], [10.275, 12.811, 9.986], [10.813, 6.358, 8.865], [13.253, 3.894, 10.842], [1.99, 3.321, 8.121]]}}, "structure_relaxed_by_dft": {"cubic_cell_side_angstrom": 13.525, "positions_angstrom": {"As": [[11.646, 8.05, 11.434], [13.226, 9.808, 1.931], [8.468, 9.476, 7.848], [6.941, 10.654, 9.443], [5.205, 11.666, 8.006], [3.808, 4.626, 7.566], [5.261, 3.412, 1.667], [13.521, 0.478, 8.157], [5.274, 9.531, 12.196], [5.903, 3.485, 12.791], [7.07, 6.554, 1.213], [12.736, 3.76, 3.261], [7.972, 2.132, 13.34], [3.435, 5.095, 1.519], [12.652, 6.871, 4.413], [3.546, 7.167, 4.878], [1.341, 10.76, 9.007], [2.116, 9.785, 2.489], [12.454, 0.419, 3.946], [0.588, 13.485, 2.088], [5.01, 13.482, 11.407], [3.192, 4.5, 11.392], [5.619, 12.991, 2.259], [4.694, 7.233, 1.612], [9.176, 6.108, 9.596], [9.344, 3.667, 6.425], [11.409, 11.425, 11.397], [6.5, 8.359, 6.718], [1.061, 5.477, 10.515], [2.582, 2.168, 10.756], [8.672, 3.639, 9.943], [11.605, 12.359, 7.833]], "Sb": [[7.725, 10.303, 3.767], [12.306, 4.877, 13.258], [12.649, 10.48, 4.491], [8.484, 11.349, 0.259], [7.499, 0.673, 5.605], [1.997, 2.183, 5.471]], "Se": [[5.921, 8.557, 10.096], [10.222, 2.666, 8.404], [7.39, 0.3, 11.886], [3.874, 7.747, 12.936], [13.173, 3.289, 5.6], [3.548, 1.052, 12.902], [8.047, 13.072, 2.327], [9.737, 9.651, 11.358], [9.117, 11.0, 6.194], [5.307, 10.324, 6.013], [1.493, 9.567, 11.109], [7.062, 4.647, 2.609], [2.684, 6.745, 7.067], [2.357, 12.121, 3.062], [4.513, 1.424, 9.552], [12.556, 10.23, 8.366], [11.065, 8.553, 5.065], [13.101, 7.458, 2.08], [6.987, 3.118, 6.302], [6.964, 13.372, 8.013], [10.928, 5.299, 3.782], [10.363, 6.579, 12.78], [9.379, 9.526, 1.95], [2.684, 5.145, 3.835], [5.18, 0.217, 4.546], [1.86, 8.932, 4.757], [9.758, 2.981, 11.985], [8.88, 5.931, 7.232], [7.309, 7.843, 4.552], [0.652, 6.566, 12.695], [1.39, 13.28, 6.339], [10.705, 12.62, 13.394], [4.713, 5.216, 9.72], [0.941, 12.9, 10.03], [5.48, 10.582, 2.324], [6.957, 5.614, 12.559], [3.411, 10.961, 11.542], [10.859, 12.198, 3.665], [1.787, 1.897, 2.697], [11.277, 1.953, 2.544], [10.434, 12.97, 9.847], [11.472, 6.8, 9.379], [13.041, 3.698, 11.044], [1.915, 3.364, 8.274]]}}, "run_times": ["a learned potential's quench at 0.5 K/ps in LAMMPS, 4 melts to a run, 4 runs (400 atoms): 5,578 to 5,833 s each on 4 vCPUs (AMD EPYC).", "a learned potential's quench of 6 small cells in LAMMPS (82 atoms): 216 s on 4 vCPUs (AMD EPYC).", "r²SCAN-D3 relaxation, 6 runs (79 to 82 atoms): 150 to 510 s each on 16 vCPUs (AMD EPYC, Intel Xeon).", "r²SCAN-D3 single point, 6 runs (79 to 82 atoms): 8 to 34 s each on 16 vCPUs (AMD EPYC, Intel Xeon).", "HSE06 single point, 6 runs (79 to 82 atoms): 27 to 95 s each on 16 vCPUs (AMD EPYC, Intel Xeon)."]}